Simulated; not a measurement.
{"formula": "K2MnCl4", "space_group": "P2_1/c", "property": "relaxed structure and formation energy", "method": {"name": "r²SCAN+U+rVV10 (U = 1.7 eV on Mn)", "program": "dft", "known_error": "On oxides and halides with a U in our tests, it missed measured formation enthalpies by 0.03 eV per atom and volumes by 2% on average. Its competing phases and elements may have used any of our builds. Put on one zero, their energies agreed within 0.13 meV per atom in nine of ten, but about one magnetic run in fifty ended in another state."}, "notes": ["A learned potential took the relaxation's first steps, and DFT finished it. No distortion of lower symmetry was looked for, except any that an order of spins or orbitals brings, so the crystal may be unstable against one.", "The hull is built from a list of measured and predicted phases of these elements, in the same method. Most of those were relaxed by a learned potential and then loosely by DFT, which in a few left the potential's cell as it was.", "The energies of the metals with a U, and of O₂, F₂ and Cl₂, each have a shift that is fitted to measured formation enthalpies.", "A label such as K1 counts that element's sites, in the structure's order.", "The formation energy is relative to bcc K, Mn's fitted energy and Cl₂'s fitted energy.", "In our tests on five chlorides and bromides, the gap in r²SCAN with a U was up to 1.5 eV too narrow.", "r²SCAN+U+rVV10 can choose the wrong magnetic order, or give one to a crystal that really has none."], "caution": "Some of these results are doubtful; see the notes after them.", "values": {"formation_energy_eV_per_atom": -1.977, "energy_above_hull_meV_per_atom": 35, "band_gap_eV": 4.62, "gap_is_direct": true, "least_direct_gap_eV": 4.62, "density_g_per_cm3": 2.3, "volume_Å3_per_atom": 28.39, "magnetic_order": "ferromagnetic", "kind_of_order_is_decided_in_this_method": false, "net_moment_μB_per_formula_unit": 5.0, "dimensions_of_bonding": 3, "is_polar": false, "nearest_neighbours_Å": {"Mn–Cl": 2.35, "K–Cl": 3.07}, "neighbours": {"K1 and K2": "7 Cl at 3.07 to 3.51 Å", "Mn": "4 Cl (2 at 2.35, 1 at 2.37 and 1 at 2.38 Å) [MnCl₄ tetrahedron, angles 103 to 113°]", "Cl1 and Cl3": "1 Mn at 2.35 to 2.37 Å and 3 K at 3.07 to 3.23 Å", "Cl2 and Cl4": "1 Mn at 2.35 to 2.38 Å and 4 K at 3.10 to 3.51 Å"}, "shortest_distances_of_other_pairs_Å": {"K–Mn": 3.93}, "lowest_mixture_of_other_formulas": [{"formula": "K4MnCl6", "space_group": "R-3c", "share_of_atoms": 0.524, "formation_energy_eV_per_atom": -2.097, "structure_is_by_analogy": true}, {"formula": "KMnCl3", "space_group": "Pnma", "share_of_atoms": 0.476, "formation_energy_eV_per_atom": -1.919, "structure_is_from": "the Materials Project"}], "energy_above_that_mixture_meV_per_atom": 35}, "structure": {"cell": {"a": 6.871, "b": 9.507, "c": 12.711, "beta": 106.78}, "sites": [["K", "4e", 0.0846, 0.0898, 0.3318], ["K", "4e", 0.2713, 0.6437, 0.5075], ["Mn", "4e", 0.3863, 0.1525, 0.6817], ["Cl", "4e", 0.1911, 0.1462, 0.1068], ["Cl", "4e", 0.263, 0.6964, 0.7797], ["Cl", "4e", 0.2859, 0.541, 0.0628], ["Cl", "4e", 0.288, 0.1041, 0.8426]], "relaxed_in": "r²SCAN+U+rVV10 (U = 1.7 eV on Mn)", "before_relaxation": {"source": "a guess, made by putting other elements into another crystal's structure, and relaxing or resizing it with learned potentials", "space_group": "P2_1/c", "cell": {"a": 6.955, "b": 9.673, "c": 12.89, "beta": 106.85}, "sites": [["K", "4e", 0.079, 0.0858, 0.3282], ["K", "4e", 0.2701, 0.6461, 0.5148], ["Mn", "4e", 0.3822, 0.1558, 0.6803], ["Cl", "4e", 0.1905, 0.1452, 0.1093], ["Cl", "4e", 0.272, 0.6984, 0.7844], ["Cl", "4e", 0.2817, 0.5336, 0.0631], ["Cl", "4e", 0.2922, 0.107, 0.8408]]}}, "notes_on_the_results": {"notes": ["Another state ties with parallel spins, which are shown by convention.", "The lowest orders that were compared lie within 1 meV per magnetic atom of each other, so in this method the crystal would order only below about 10 K, if at all, unless other pairs of spins couple more strongly.", "Another structure of this formula, one built by analogy with a form of Rb₂MnCl₄, in space group I4/mmm, lies 15 meV per atom below the crystal. That structure has a formation energy of −1.992 eV per atom and 27.3 Å³ per atom, and is listed with 7 atoms in its primitive cell. On its own mesh of k-points, that structure's gap is 4.6 eV in r²SCAN+U+rVV10 (a full calculation may find another magnetic order, and a gap that differs by about 1 eV).", "The relaxed crystal is itself among the listed phases, one built by analogy with a form of K₂CoCl₄.", "The magnetic order is undecided, since the lowest states are too close to rank with confidence.", "The gap depends on the order: in r²SCAN+U+rVV10 and on the same k-points, another state, with opposed spins and no net moment, has a gap that is 0.27 eV wider.", "Occupations of the d shells' natural orbitals, out of 1 for each spin, with U = 1.7 eV on Mn: Mn, majority 1.00 × 2, 0.99 × 3 and minority 0.08, 0.07 × 2, 0.04 × 2.", "The band gap is direct, at Γ. Both edges of the gap belong to the majority spin."]}, "run_times": {"relaxation_and_ground_state": ["The learned potential PET-OMat, first guess at the structure, which DFT may not use (28 atoms): 12 s on 4 vCPUs (AMD EPYC).", "r²SCAN+U+rVV10 single point, 20 runs (spin-polarised): from 8 s (28 atoms, 12 k-points, light settings) to 2.0 min (28 atoms, 48 k-points) on 16 vCPUs (Intel Xeon), summing to 10 min.", "r²SCAN+U+rVV10 relaxation (28 atoms, 16 k-points, spin-polarised, 5 steps): 30 s on 16 vCPUs (Intel Xeon).", "r²SCAN+U+rVV10 single point with band energies, 2 runs (28 atoms, 48 k-points, spin-polarised): 44 s (bands at 5 k-points) and 52 s (bands at 46 k-points) on 16 vCPUs (Intel Xeon).", "Together these used 3.2 vCPU-hours."]}}